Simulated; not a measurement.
{"material": "amorphous SiO₂/largely crystalline HfO₂ with an oxide layer of 50% Ag and 50% Y, at 10.9×10¹⁴ cations/cm²", "family": "thinner and thicker dipole layers between amorphous silica and largely crystalline hafnia", "design": {"dopant": "Ag", "codopant": "Y", "share": 50, "cations": 12}, "added_cations_1e14_per_cm2": {"Ag": 5.44, "Y": 5.44}, "method": "Learned potentials made this structure. NEP89 quenched the two films, and PET-MAD relaxed them, and then, with every mass set to 25 u, melted the middle of the stack at 5000 K, held it at 3200 K for 4.5 ps, cooled it to 1400 K in 9 ps and then to 100 K, and relaxed it. r²SCAN at 500 eV (PAW, Γ point, dipole correction) then relaxed it for up to 12 steps, towards 0.12 eV/Å. Atoms tagged 0 stayed where the potentials put them, and those tagged 2 moved as one body. The undoped stacks' and crystalline oxides' values were calculated beforehand in the DFT code, with the same PAW files. A threshold shift is the vacuum step of a blank, which is the same stack with a layer of HfO₂, less this stack's. The blank's layer has as many cations as this one. What HSE06 adds to the blank is taken from a blank with eight. No cell was tested for whether bonds still join the silica to the hafnia.", "check_against_measurements": "At this dose the method failed its check. With La, Al and Y, mean shifts from the blank were 0.37 V off, where predicting no shift gives 0.29, though the three came out in the measured order. From the stack with no layer, which wasn't the check's zero, they were 0.20 V off. The measured values were interpolated or scaled from other doses, and the other elements and quantities are unchecked at this one. No measured shift was compared for Ag. Measured with Y alone, in other stacks: −0.14 V for 0.1 nm of its oxide, and −0.22 V for 0.7 nm (Zheng et al., IEEE Transactions on Electron Devices, 2022).", "limits": "There is no silicon channel, gate metal or fixed charge, and the layer was put at the interface by hand. The potentials have no explicit long-range electrostatics. PET-MAD's energies favour large dipoles more than r²SCAN's do, so it probably exaggerates differences between layers. The slab's free faces can set its gap. The melt's height is fixed by an assumed volume for each oxide, which the added thickness mostly repeats.", "note": "This is one small glass. Its step scatters from glass to glass by 0.6 to 1.2 V, depending on the layer, so only the mean of many is a prediction. A state's shares are as the DFT code divides it among the atoms, and another division would give other shares.", "zero_of_the_shifts": "The blank only adds HfO₂ to HfO₂, which should shift nothing, yet its vacuum step lies 0.41 ± 0.05 V from that of the stack with no layer, for an unknown cause. So the zero of these shifts is unsure by about that much, and those from the blank were mostly more negative than the measured ones.", "threshold_shift_of_all_cells_V": {"mean": -1.019, "standard_error": 0.088, "cells": 117, "mean_from_the_stack_with_no_layer": -0.579}, "r2SCAN": {"vacuum_step_hafnia_less_silica_eV": -0.718, "slab_gap_eV": 2.329, "highest_filled_state_shares": {"Si": 0.0, "O": 0.53, "Hf": 0.03, "Y": 0.03, "Ag": 0.41}, "lowest_empty_state_shares": {"Si": 0.02, "O": 0.43, "Hf": 0.02, "Y": 0.05, "Ag": 0.47}, "threshold_shift_V": -0.735, "largest_force_left_eV_per_angstrom": 0.098, "dopants": {"Ag": {"effective_coordination_number": 3.07, "oxygen_bond_angstrom": 2.276, "share_of_its_oxygens_on_Si": 0.39, "share_of_its_oxygens_on_Hf": 0.56}, "Y": {"effective_coordination_number": 4.96, "oxygen_bond_angstrom": 2.225, "share_of_its_oxygens_on_Si": 0.19, "share_of_its_oxygens_on_Hf": 0.73}}, "Si_O_Si_bridges": 45, "oxygens_on_one_Si": 6, "O_O_bonds": 0}, "structure_from_the_learned_potentials": {"cell_angstrom": [10.5, 10.5, 30.0], "elements": "Si O Si O O O O O O Si O O Si O O O Si O O O Si O O O Si O O O O O Si O Si Si Si Si Si Si O O O O O Si Si O O O Si O O Si O Si Si O O Si O Si O O O O Si O O O O O Si O O O O Hf O O O O Hf O O Hf O Hf Hf O O O O O Hf O Hf O Hf O Hf Hf Hf O Hf O Hf O Hf O Hf O O Hf O O Hf O Hf O O O O O O Hf Hf Hf Hf O O O O Hf O O O O O O O O O Hf O O O O O Y Ag Y Y Ag O O Ag Y O Y O O Ag Ag O O O Y O Ag", "tags": "110101100111101110000000111110101111000111001001001010011001101110010001122221121222121211112112111212122211222112112211121112211222222211112212111111111111111111111111", "positions_angstrom": [[7.682, 5.734, 14.487], [9.463, 0.712, 12.167], [9.562, 9.841, 6.49], [5.385, 5.3, 11.672], [8.583, 8.67, 5.882], [1.684, 4.373, 11.864], [1.962, 1.567, 12.055], [3.155, 3.699, 8.045], [9.185, 4.072, 5.785], [2.126, 5.755, 11.074], [3.149, 0.24, 10.123], [0.834, 6.442, 10.449], [7.827, 8.207, 9.687], [2.905, 9.26, 7.778], [3.614, 8.25, 10.186], [6.004, 3.392, 9.988], [2.674, 9.332, 9.386], [1.441, 1.63, 7.481], [7.373, 2.01, 5.965], [2.531, 6.176, 7.495], [7.741, 3.559, 6.416], [5.068, 5.57, 7.775], [2.299, 7.861, 5.555], [6.284, 1.317, 8.236], [3.118, 0.422, 11.747], [1.428, 2.848, 9.798], [7.857, 9.695, 10.346], [5.059, 7.86, 12.356], [6.921, 0.526, 12.343], [8.574, 0.166, 7.507], [5.821, 1.359, 13.167], [7.752, 3.458, 8.072], [3.564, 8.086, 11.812], [7.023, 2.478, 9.147], [5.295, 3.711, 11.395], [8.126, 0.52, 11.26], [7.122, 0.737, 6.98], [2.515, 6.272, 5.878], [0.587, 4.054, 7.501], [0.733, 8.179, 15.05], [4.417, 0.833, 12.548], [3.235, 5.484, 9.907], [2.121, 0.061, 5.577], [1.067, 1.28, 5.912], [6.155, 6.712, 11.93], [4.037, 5.784, 5.401], [10.129, 0.573, 5.578], [1.149, 9.022, 9.824], [3.575, 5.255, 8.329], [0.416, 9.106, 7.002], [5.938, 2.935, 12.671], [7.108, 8.424, 6.581], [7.171, 6.508, 13.148], [5.492, 5.781, 6.214], [1.964, 9.177, 6.452], [6.907, 7.223, 10.6], [2.766, 9.431, 12.39], [1.657, 3.068, 8.217], [7.347, 8.009, 8.141], [2.193, 2.967, 11.209], [9.356, 7.732, 9.688], [6.373, 9.893, 6.422], [2.719, 6.762, 12.205], [3.793, 3.136, 11.172], [0.174, 7.939, 10.587], [0.985, 2.749, 5.203], [1.237, 5.369, 5.329], [8.022, 1.794, 10.226], [6.233, 7.219, 5.948], [6.572, 4.59, 5.888], [0.334, 4.105, 5.9], [10.446, 8.344, 12.118], [7.486, 8.868, 17.294], [2.327, 8.22, 22.977], [0.564, 3.287, 24.792], [4.076, 7.107, 23.263], [5.822, 5.7, 22.778], [0.64, 1.721, 21.156], [4.097, 1.323, 20.976], [7.58, 0.48, 24.728], [5.989, 0.423, 20.566], [4.072, 3.291, 24.79], [0.57, 0.478, 24.734], [4.07, 1.856, 23.265], [7.564, 1.642, 21.165], [0.576, 7.104, 23.27], [9.241, 5.908, 20.64], [7.568, 3.29, 24.788], [7.399, 7.031, 21.119], [2.082, 8.78, 17.456], [2.719, 8.989, 19.922], [0.085, 4.593, 19.972], [9.318, 4.439, 24.365], [8.815, 4.611, 14.1], [5.882, 5.645, 20.587], [2.314, 0.443, 22.78], [9.323, 0.541, 20.659], [4.175, 6.612, 21.125], [9.358, 8.352, 16.32], [2.318, 4.439, 24.365], [2.196, 0.222, 20.658], [5.82, 2.971, 22.97], [1.848, 6.989, 16.329], [4.068, 5.73, 24.731], [0.566, 1.853, 23.263], [4.082, 8.539, 24.792], [7.284, 8.199, 19.18], [5.082, 4.264, 19.329], [5.821, 4.44, 24.359], [7.576, 8.539, 24.79], [5.826, 8.223, 22.968], [3.915, 8.304, 18.368], [0.545, 6.99, 21.085], [9.319, 5.699, 22.784], [0.736, 8.215, 19.016], [7.698, 4.682, 20.164], [9.329, 9.692, 24.361], [9.33, 8.221, 22.976], [2.579, 3.619, 19.93], [3.872, 3.287, 17.091], [9.162, 7.379, 19.267], [0.581, 8.536, 24.797], [10.131, 9.525, 17.82], [4.028, 2.554, 18.985], [0.778, 2.862, 19.342], [7.571, 1.855, 23.259], [5.829, 9.689, 24.36], [7.811, 9.804, 20.259], [5.716, 1.377, 18.806], [5.823, 0.447, 22.778], [7.567, 5.732, 24.737], [7.576, 7.106, 23.264], [4.073, 0.48, 24.733], [2.317, 2.967, 22.98], [9.324, 0.446, 22.773], [2.312, 5.695, 22.782], [0.082, 6.927, 17.286], [0.363, 9.736, 20.448], [5.459, 9.193, 19.637], [0.618, 3.037, 17.305], [0.57, 5.728, 24.742], [2.327, 9.689, 24.365], [9.247, 10.032, 15.225], [9.318, 2.974, 22.971], [1.758, 5.192, 15.408], [8.416, 6.818, 15.425], [7.984, 1.673, 16.947], [2.26, 5.659, 20.547], [0.04, 6.306, 13.617], [5.127, 5.246, 17.181], [10.036, 0.985, 16.837], [9.086, 2.705, 13.14], [9.68, 1.607, 19.042], [4.458, 9.775, 17.128], [7.292, 3.258, 15.865], [6.322, 0.232, 16.701], [5.832, 6.752, 18.775], [0.241, 9.977, 13.645], [2.265, 6.697, 18.678], [6.419, 5.12, 15.351], [7.782, 3.162, 18.654], [2.716, 0.064, 16.109], [5.891, 1.182, 14.745], [2.271, 1.298, 18.938], [1.147, 1.166, 15.122], [2.102, 3.133, 15.778], [3.918, 6.915, 16.706], [9.729, 4.794, 16.647]]}, "structure_after_r2SCAN": {"cell_angstrom": [10.5, 10.5, 30.0], "elements": "Si O Si O O O O O O Si O O Si O O O Si O O O Si O O O Si O O O O O Si O Si Si Si Si Si Si O O O O O Si Si O O O Si O O Si O Si Si O O Si O Si O O O O Si O O O O O Si O O O O Hf O O O O Hf O O Hf O Hf Hf O O O O O Hf O Hf O Hf O Hf Hf Hf O Hf O Hf O Hf O Hf O O Hf O O Hf O Hf O O O O O O Hf Hf Hf Hf O O O O Hf O O O O O O O O O Hf O O O O O Y Ag Y Y Ag O O Ag Y O Y O O Ag Ag O O O Y O Ag", "tags": "110101100111101110000000111110101111000111001001001010011001101110010001122221121222121211112112111212122211222112112211121112211222222211112212111111111111111111111111", "positions_angstrom": [[7.733, 5.521, 14.239], [9.703, 0.578, 11.93], [9.562, 9.841, 6.49], [5.466, 5.27, 11.749], [8.583, 8.67, 5.882], [1.807, 4.36, 11.871], [2.143, 1.618, 12.09], [3.155, 3.699, 8.045], [9.185, 4.072, 5.785], [2.188, 5.729, 11.045], [2.93, 0.234, 10.034], [0.88, 6.256, 10.313], [7.859, 8.112, 9.666], [2.905, 9.26, 7.778], [3.649, 8.294, 10.17], [6.134, 3.409, 10.01], [2.612, 9.274, 9.36], [1.441, 1.63, 7.481], [7.373, 2.01, 5.965], [2.531, 6.176, 7.495], [7.741, 3.559, 6.416], [5.068, 5.57, 7.775], [2.299, 7.861, 5.555], [6.284, 1.317, 8.236], [3.15, 0.399, 11.635], [1.454, 2.856, 9.807], [8.003, 9.604, 10.274], [5.056, 7.849, 12.362], [7.175, 0.499, 12.303], [8.574, 0.166, 7.507], [5.891, 1.207, 12.955], [7.752, 3.458, 8.072], [3.583, 8.098, 11.787], [7.072, 2.452, 9.142], [5.373, 3.7, 11.388], [8.301, 0.44, 11.141], [7.122, 0.737, 6.98], [2.515, 6.272, 5.878], [0.587, 4.054, 7.501], [0.794, 7.871, 14.729], [4.652, 0.64, 12.056], [3.336, 5.508, 9.91], [2.121, 0.061, 5.577], [1.067, 1.28, 5.912], [6.181, 6.725, 11.95], [4.037, 5.784, 5.401], [10.129, 0.573, 5.578], [1.112, 8.829, 9.722], [3.575, 5.255, 8.329], [0.416, 9.106, 7.002], [5.946, 2.822, 12.622], [7.108, 8.424, 6.581], [7.231, 6.642, 13.153], [5.492, 5.781, 6.214], [1.964, 9.177, 6.452], [6.872, 7.212, 10.581], [2.765, 9.446, 12.356], [1.657, 3.068, 8.217], [7.347, 8.009, 8.141], [2.296, 2.977, 11.176], [9.331, 7.483, 9.575], [6.373, 9.893, 6.422], [2.701, 6.796, 12.15], [3.883, 3.155, 11.055], [0.154, 7.714, 10.454], [0.985, 2.749, 5.203], [1.237, 5.369, 5.329], [8.119, 1.722, 10.133], [6.233, 7.219, 5.948], [6.572, 4.59, 5.888], [0.334, 4.105, 5.9], [10.4, 8.1, 11.967], [7.586, 8.586, 16.91], [2.432, 7.957, 22.528], [0.668, 3.023, 24.343], [4.18, 6.843, 22.814], [5.926, 5.436, 22.328], [0.736, 1.47, 20.71], [4.197, 1.069, 20.535], [7.685, 0.216, 24.279], [6.097, 0.17, 20.133], [4.176, 3.027, 24.341], [0.675, 0.214, 24.285], [4.174, 1.592, 22.816], [7.669, 1.389, 20.721], [0.68, 6.84, 22.821], [9.346, 5.653, 20.187], [7.672, 3.026, 24.338], [7.5, 6.762, 20.683], [2.201, 8.496, 17.075], [2.824, 8.731, 19.521], [0.181, 4.336, 19.515], [9.423, 4.176, 23.916], [8.753, 4.48, 13.529], [5.969, 5.372, 20.157], [2.419, 0.18, 22.331], [9.427, 0.278, 20.218], [4.279, 6.363, 20.688], [9.475, 8.039, 16.015], [2.422, 4.175, 23.916], [2.295, -0.033, 20.221], [5.924, 2.708, 22.521], [1.998, 6.715, 15.962], [4.173, 5.467, 24.282], [0.67, 1.59, 22.814], [4.187, 8.275, 24.342], [7.374, 7.924, 18.783], [5.152, 3.976, 18.948], [5.925, 4.177, 23.91], [7.68, 8.276, 24.34], [5.931, 7.96, 22.519], [4.047, 8.008, 17.999], [0.662, 6.723, 20.62], [9.423, 5.436, 22.335], [0.878, 7.946, 18.633], [7.8, 4.431, 19.699], [9.433, 9.428, 23.912], [9.434, 7.958, 22.527], [2.66, 3.33, 19.498], [3.937, 3.036, 16.687], [9.247, 7.118, 18.827], [0.685, 8.272, 24.348], [10.241, 9.241, 17.45], [4.114, 2.271, 18.556], [0.867, 2.6, 18.899], [7.676, 1.592, 22.81], [5.933, 9.425, 23.911], [7.916, 9.559, 19.799], [5.82, 1.111, 18.372], [5.928, 0.183, 22.328], [7.671, 5.468, 24.288], [7.68, 6.843, 22.815], [4.177, 0.216, 24.284], [2.422, 2.704, 22.531], [9.429, 0.182, 22.324], [2.417, 5.432, 22.332], [0.273, 6.642, 16.978], [0.469, 9.481, 20.039], [5.566, 8.924, 19.252], [0.702, 2.788, 16.875], [0.674, 5.465, 24.293], [2.432, 9.425, 23.916], [9.308, 9.704, 14.903], [9.422, 2.71, 22.522], [1.912, 4.923, 15.023], [8.542, 6.307, 15.402], [8.073, 1.392, 16.487], [2.38, 5.363, 20.112], [0.144, 5.893, 13.511], [5.178, 4.976, 16.771], [10.117, 0.705, 16.448], [9.266, 2.54, 12.891], [9.758, 1.352, 18.609], [4.562, 9.485, 16.774], [7.39, 2.983, 15.421], [6.412, -0.062, 16.345], [5.907, 6.481, 18.363], [0.348, 9.697, 13.402], [2.486, 6.4, 18.259], [6.431, 4.819, 14.947], [7.858, 2.917, 18.181], [2.843, -0.181, 15.769], [5.743, 0.931, 14.502], [2.356, 1.022, 18.488], [1.224, 0.875, 14.8], [2.2, 2.862, 15.353], [4.06, 6.685, 16.263], [9.691, 4.546, 16.597]]}, "run_times": ["melt and quench of 2 cells with the learned potential PET-MAD, 64 runs (168 atoms): 2,908 to 5,626 s each on 4 vCPUs (AMD EPYC, Intel Xeon).", "r²SCAN relaxation, 120 runs (168 atoms): 112 to 866 s each on 16 vCPUs (AMD EPYC, Intel Xeon).", "HSE06 single point, 4 runs (168 atoms): 666 to 1,757 s each on 16 vCPUs (AMD EPYC, Intel Xeon)."]}